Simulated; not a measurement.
{"formula": "MnWO4", "space_group": "P2/c", "property": "how the gap and the moments change with volume and pressure", "method": {"name": "a calculation under pressure, starting from the crystal as relaxed in PBE", "program": "our DFT code", "run_in": "PBE", "as_run": ["Our DFT code calculated the response to pressure, in PBE."], "in_general": "The crystal is held at 2% less and more volume, or 1% if its gap is narrow, with its shape and atoms relaxed, in the ground state's own method and magnetic order. The gap is that method's own, and not a hybrid's. No slope counts where the two sides differ widely, as when another band edge or spin state takes over. Our DFT code or VASP gives each cell's forces, stress, moments and levels. Our DFT code relaxes the atoms, and our own scripts do so for VASP, whose stress they correct for its cutoff. They also choose the cells and take differences."}, "notes": ["Our DFT code calculated the response to pressure, in PBE."], "values": {"gap's_slope_with_the_logarithm_of_the_volume_in_eV": 4.36, "gap's_slope_with_pressure_in_meV_per_GPa": -37.4, "least_direct_gap's_slope_with_the_logarithm_of_the_volume_in_eV": 4.84, "growth_of_the_moments_for_1%_more_volume_in_%": 0.29, "bulk_modulus_under_hydrostatic_pressure_in_GPa": 117}, "structure": {"cell": {"a": 4.793, "b": 5.814, "c": 5.015, "beta": 91.09}, "sites": [["Mn", "2e", 0, 0.1771, 0.25], ["W", "2f", 0.5, 0.6773, 0.25], ["O", "4g", 0.2444, 0.1285, 0.6014], ["O", "4g", 0.2867, 0.3933, 0.0616]], "relaxed_in": "PBE", "starting_structure": "a measured one from the Crystallography Open Database"}, "notes_on_the_results": {"notes": ["Under pressure: with 2% less and more volume (steps of 0.02 in ln V), and the shape and atoms relaxed, in the same magnetic order, the pressure changes by +2.48 and −2.18 GPa, which is a bulk modulus of 117 GPa. Each 1% of volume changes a by 0.37%, b by 0.46% and c by 0.17%.", "The PBE gap changes by −87 meV when squeezed and by +87 meV when stretched, so dE/d ln V is 4.36 eV and dE/dP is −37.4 meV per GPa.", "The least direct gap changes by −97 meV when squeezed and by +97 meV when stretched, so its dE/d ln V is 4.84 eV and its dE/dP is −41.6 meV per GPa.", "The integral of the spin density's size, which is 0.78 μB per atom, changes by −0.61% when squeezed and by +0.56% when stretched, so d ln m/d ln V is 0.29."]}, "run_times": {"this_calculation": ["Our DFT code, PBE relaxation in a fixed cell, 9 runs (48 atoms, 96 k-points, spin-polarised): from 2.0 min (3 steps) to 12 min (9 steps) on 16 vCPUs, summing to 46 min.", "Our DFT code, PBE single point with band energies, 3 runs (48 atoms, 96 k-points, bands at 34 k-points, spin-polarised): 81 s to 3.4 min each on 16 vCPUs (Intel Xeon), summing to 6.8 min.", "Together these used 14 vCPU-hours."]}}